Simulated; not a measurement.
{"formula": "SiC", "space_group": "R3m", "property": "point defect", "of": {"defect": "N on C's site", "site": ["C", "3a", 0, 0, 0.1146]}, "method": {"name": "DD-RSH-CAM supercell at one k-point, with the atoms held where r²SCAN left them after a search in PBEsol, and corrected for its size", "program": "VASP 6.6.1, with our DFT code for the band gap and the permittivities, and pydefect 0.10.1 for the correction", "known_error": "Seventeen donors' levels were 0.19 eV from measured ones on average, but the six deeper than 0.1 eV were 0.4 off and the worst 1.7."}, "notes": ["The remaining notes are on the crystal's structure and ground state.", "The gap in r²SCAN is typically 20 to 30% too narrow, by our tests."], "caution": "Some of these results are doubtful; see the notes after them.", "values": {"stable_charges": null, "transition_levels": null}, "structure": {"cell": {"a": 3.079, "c": 60.41}, "sites": [["Si", "3a", 0, 0, 0], ["Si", "3a", 0, 0, 0.0834], ["Si", "3a", 0, 0, 0.2083], ["Si", "3a", 0, 0, 0.2917], ["Si", "3a", 0, 0, 0.4584], ["Si", "3a", 0, 0, 0.5833], ["Si", "3a", 0, 0, 0.7084], ["Si", "3a", 0, 0, 0.8333], ["C", "3a", 0, 0, 0.0312], ["C", "3a", 0, 0, 0.1146], ["C", "3a", 0, 0, 0.2395], ["C", "3a", 0, 0, 0.3229], ["C", "3a", 0, 0, 0.4896], ["C", "3a", 0, 0, 0.6147], ["C", "3a", 0, 0, 0.7397], ["C", "3a", 0, 0, 0.8646]], "relaxed_in": "r²SCAN", "starting_structure": "a measured one from the Crystallography Open Database"}, "ground_state": {"method": "r²SCAN", "program": "our DFT code", "energy_above_hull_meV_per_atom": 0, "magnetic_order": "none"}, "notes_on_the_results": {"notes": ["Charges from +1 to −1 were calculated, in a supercell of 144 atoms whose images lie 9.2 Å apart. There, at one mean-value k-point, away from Γ, VASP relaxed twelve defect structures with PBEsol, and then, with r²SCAN, the best at each charge that the defect held. A relaxation stops, often at its first step in the second functional, once it is predicted to gain under 4 meV more in the first or 8 meV in the second, and that gain is counted. One that runs out of steps may have up to 50 meV left. The size correction (after Kumagai and Oba) uses a static permittivity of 9.8 to 10.1 by axis. Of three sites it is on the one that is lowest at a charge of +1, by 0.03 and 0.11 eV in PBEsol. Its other charges were started only there, and on another site its levels may differ. Of the eight sites that C has, only three were calculated.", "VASP then ran DD-RSH-CAM on two of the defect's structures and on the perfect cell, with the atoms held. Those are the states that were stable in r²SCAN or might become so, and the hybrid hasn't tested any other charge. The valence-band top is the perfect cell's highest level, moved by r²SCAN's step from its k-point to the true top, and the gap of 2.8 eV is DD-RSH-CAM's by our DFT code. DD-RSH-CAM's share of exact exchange falls from 100% at short range to 15% at long range, which is the inverse of the crystal's electronic permittivity, and is half way between at 0.3 Å.", "Its levels in DD-RSH-CAM aren't settled, since at a charge of 0 a carrier has a wide orbital, which in so small a cell gains up to 0.2 eV too much by exchange with itself.", "Counting from the valence-band top, the study from r²SCAN's energies, in HSE06's gap of 2.6 eV, has (+1/0) shallow, about 0.065 eV from the conduction-band bottom by a hydrogen-like model.", "These further numbers aren't settled. By DD-RSH-CAM's own states, at +1 and 0, (+1/0) lies 0.10 eV below the conduction-band bottom. The energy of so spread an electron depends on the cell. At its one k-point, the perfect crystal's lowest empty level lies 0.48 eV above the conduction-band bottom, and the electron gains up to 0.24 eV by exchange with itself."]}, "run_times": {"this_property": ["Our DFT code, r²SCAN DFPT permittivity and Born charges with their ground state (16 atoms, 64 k-points, further k-points of its own for the field's response): 16 s on 16 vCPUs (AMD EPYC).", "Our DFT code, RPA@r²SCAN dielectric matrix at one q-point with its ground state (16 atoms, 16 k-points, 690 empty bands, 150 eV screening cutoff): 20 s on 16 vCPUs (AMD EPYC).", "Our DFT code, DD-RSH-CAM single point (16 atoms, 64 k-points): 18 s on 16 vCPUs (AMD EPYC).", "Our DFT code, DD-RSH-CAM's screened stand-in single point with band energies (16 atoms, 64 k-points, bands at 1 k-point): 31 s on 16 vCPUs (Intel Xeon).", "Our DFT code, r²SCAN single point (16 atoms, 64 k-points): 6 s on 4 vCPUs (Intel Xeon 6975P-C).", "Our DFT code, HSE06 single point with band energies (16 atoms, 64 k-points, bands at 1 k-point): 32 s on 16 vCPUs (Intel Xeon).", "Our DFT code, r²SCAN single point with band energies (16 atoms, 121 k-points, bands at 4 k-points): 5 s on 4 vCPUs (AMD EPYC 9R45).", "Our DFT code, r²SCAN DFPT Γ-point phonons, permittivity and Born charges with their ground state (16 atoms, 64 k-points, further k-points of its own for the field's response): 25 s on 16 vCPUs (AMD EPYC).", "pydefect, finite-size charge corrections, 12 runs: 2 to 3 s each on 4 vCPUs (AMD EPYC), summing to 32 s.", "Its runs, timed or not, include those on the perfect crystal, and the semilocal search for the defect's structures."]}}